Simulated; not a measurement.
{"formula": "Mg3Te2Se", "space_group": "Cc", "property": "point defect", "of": {"defect": "N on Se's site"}, "method": {"name": "r²SCAN+rVV10 supercell at one k-point, searched from several starting structures in PBEsol, corrected for its size, and set against HSE06's band edges", "program": "VASP 6.6.1, with our DFT code for the band edges and the permittivity, and pydefect 0.10.1 for the correction", "known_error": "Twenty-four acceptors' levels were 0.26 eV from measured ones on average, and mostly too deep, and localised holes were up to 0.8 eV too deep; formation energies were 0.5 eV off for Schottky and Frenkel pairs, nearly all in halides, and a like calculation of neutral oxygen vacancies was 0.8 eV off."}, "notes": ["Charges from +1 to −1 were calculated, in a supercell of 48 atoms whose images lie 11.7 Å apart. There, at one mean-value k-point, away from Γ, VASP relaxed ten defect structures with PBEsol, and then, with r²SCAN+rVV10, the best at each charge that the defect held. A relaxation stops, often at its first step in the second functional, once it is predicted to gain under 4 meV more in the first or 8 meV in the second, and that gain is counted. One that runs out of steps may have up to 50 meV left. The size correction (after Kumagai and Oba) uses a static permittivity of 7.1.", "The remaining notes are on the crystal's structure and ground state.", "The gap in r²SCAN+rVV10 is typically 20 to 30% too narrow, by our tests.", "With spin–orbit coupling a gap in r²SCAN+rVV10 is usually too narrow, so it needn't be nearer the real one than the gap without."], "caution": "Some of these results are doubtful; see the notes after them.", "structure": {"cell": {"a": 7.672, "b": 13.301, "c": 7.658, "beta": 109.33}, "sites": [["Mg", "4a", 0, 0.0735, 0], ["Mg", "4a", 0.0055, 0.239, 0.5225], ["Mg", "4a", 0.0302, 0.416, 0.023], ["Te", "4a", 0.3851, 0.0843, 0.1393], ["Te", "4a", 0.3874, 0.254, 0.6392], ["Se", "4a", 0.3868, 0.4202, 0.1406]], "relaxed_in": "r²SCAN+rVV10", "starting_structure": "a calculated one from the Alexandria database"}, "values": {"host_band_gap_eV": 3.2, "stable_charges": [0, -1], "further_charges_may_be_stable": true, "transition_levels": [{"charges": "0/-1", "above_valence_band_eV": 0.67, "below_conduction_band_eV": 2.53, "kind": "hole localised at the defect"}], "formation_energy_with_fermi_level_at_valence_band_top_eV": {"0": 2.1, "-1": 2.77}, "formation_energy_with_fermi_level_in_mid_gap_eV": 1.17, "growth_for_these_energies": {"favours_the_defect": "most", "chemical_potentials_from_elements_at_0_K_eV": {"N": -1.03, "Se": -2.03}, "in_equilibrium_with": ["the phases into which the crystal would decompose, in its place", "N₂ gas at 1000 K and 1 bar", "solid MgSe from the Materials Project", "solid Mg₃N₂ from the Materials Project"]}, "unpaired_electrons": {"0": 1, "-1": 0}, "capture_of_a_carrier": {"charge_before": 0, "captures": "electron", "zero_phonon_line_eV": 2.53, "relaxation_energy_eV": 0.49, "mean_phonon_energy_meV": 25, "huang_rhys_factor": 19.4, "classical_barrier_to_nonradiative_capture_eV": 2.15, "emission_peak_if_radiative_eV": 2.05, "emission_width_at_300_K_eV": 0.39}}, "ground_state": {"method": "r²SCAN+rVV10", "program": "our DFT code", "energy_above_hull_meV_per_atom": 18, "magnetic_order": "none"}, "notes_on_the_results": {"notes": ["Aligned by the mean electrostatic potential, HSE06's valence-band top lies 0.29 eV below r²SCAN+rVV10's, and its conduction-band bottom 0.01 eV below r²SCAN+rVV10's, whose gap is 2.93 eV with the supercell's settings. These values leave out spin–orbit coupling, which narrows the ground state's gap by 0.19 eV. Unless it is said below, a deep level stays put while those edges move, so its depth changes by that edge's shift.", "At the level (0/−1) the hole is localised on a pair of Te that were 4.22 Å apart. Its energy is taken from the orbital that it empties, in the distorted cell with that orbital filled, since r²SCAN would spread it out, and moves with the valence-band top from r²SCAN to HSE06. It isn't known whether the defect can turn positive, since no starting structure put a second hole into the first one's distortion.", "At a charge of −1, it has 4 Mg at 2.03 Å, where Se had 4 Mg at 2.59 Å. At a charge of 0 the defect has the localised hole. It is shared by two Te, which close from 4.22 to 3.83 Å and hold 36% of its orbital each.", "These energies put the crystal 18 meV per atom above its competing phases of other formulas, which is within the functional's error, so it is taken as level with them, which narrows the chemical potentials' range or fixes them.", "At a charge of 0 the defect can capture an electron from the conduction-band bottom, which frees 2.53 eV. The atoms then move, by 4.4 amu^½ Å in mass-weighted distance, and give 0.49 eV to phonons, so the emission peaks at 2.05 eV. Of that relaxation, 0.11 eV is the correction for the cell's size, mostly for the ions' polarisation beyond it. The motion and its forces are only those within the cell. By the forces that set off that motion, the phonons' mean energy is 25 meV, and so the Huang–Rhys factor is 19. That makes the band 0.26 eV wide at half its height in the cold, and 0.39 eV at 300 K. The two states' parabolas cross 2.1 eV up, which is the classical barrier to capture without light. Any error in HSE06's gap passes into these energies. Stiff modes rule the phonons' mean energy, so the Huang–Rhys factor is a lower bound. In our tests in GaN, this method's emission peaks were 0.15 to 0.9 eV too low.", "With the Fermi level at the valence-band top, the formation energy is 3.23 eV at a charge of +1. By these runs that charge is never stable, and in a larger cell the defect may not keep it.", "N₂ is taken as no richer than at 1000 K and 1 bar, and all else is at 0 K. With the Fermi level less than 0.43 eV below the conduction-band bottom its energy is below zero, so it would form until it had pushed the Fermi level back.", "Only the nearest neighbours are listed, so longer bonds may be left out. HSE06 often makes so wide a gap too narrow, by a few tenths of an eV or, in the widest, by over 2 eV, so levels may lie further from one edge or both than is given, and one just inside the true gap may be missed. The edges' error also passes into the formation energies of charged states, and of those with a shallow or localised carrier."]}, "run_times": {"this_property": ["Our DFT code, r²SCAN single point, 2 runs (12 atoms): 9 s (3×3×3 k-mesh) and 24 s (5×5×5 k-mesh) on 4 vCPUs (AMD EPYC).", "Our DFT code, r²SCAN single point with band energies (12 atoms, 3×3×3 k-mesh, bands at 72 k-points): 13 s on 16 vCPUs (AMD EPYC).", "Our DFT code, r²SCAN single point with band energies (12 atoms, 3×3×3 k-mesh, bands at 13 k-points): 17 s on 4 vCPUs (AMD EPYC).", "Our DFT code, HSE06 single point with band energies (12 atoms, 20 k-points, bands at 2 k-points): 1.7 min on 16 vCPUs (AMD EPYC).", "Our DFT code, r²SCAN single point with band energies (12 atoms, 4×4×4 k-mesh, bands at 4 k-points): 24 s on 4 vCPUs (AMD EPYC).", "Our DFT code, r²SCAN DFPT Γ-point phonons, permittivity and Born charges with their ground state (12 atoms, 3×3×3 k-mesh, further k-points of its own for the field's response): 80 s on 16 vCPUs (AMD EPYC).", "pydefect, finite-size charge corrections, 17 runs: 2 to 4 s each on 4 vCPUs (AMD EPYC), summing to 51 s.", "Its runs, timed or not, include those on the perfect crystal, and any on an element, but not those behind its hull of competing phases."]}}